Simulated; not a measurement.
{"fragment": "PH", "formula": "PH", "face": "θ-CuAl₂(101)", "about": "Part of a network of reactions for the thermal atomic layer deposition of CuAl2 on itself. The slab was cut from the crystal at rev-vdW-DF2's lattice (a = 6.044, c = 4.870 Å), and is 6.3 Å thick, with its lowest 42% of atoms held and Al and Cu outermost. In rev-vdW-DF2 its surface energy is 20% above that of the lowest face that was tried, (001), at chemical potentials midway between those of the film's equilibria with its two neighbouring solids. In rev-vdW-DF2's tests of this slab with Cl, CO and an adatom, a finer k-mesh than the energies' moved an energy of adsorption by up to 0.03 eV (2.5%), a wider cell (where the site was the same) by 0.01 eV (1.1%), and more held layers by 0.11 eV (10.4%), where the percentages are of those energies' mean size. By rev-vdW-DF2's static energies this ending would take up more Al even at the film's Al-poor limit, so a lone fragment here binds to a face that would probably be partly covered. The film is taken to be this form of the crystal, though it may grow in another, or be amorphous.", "method": "Plane-wave PAW DFT. rev-vdW-DF2 made the structures and vibrations, from starts that learned potentials proposed, and r²SCAN+rVV10, optB88-vdW and RPBE are single points on those structures. optB88-vdW is close kin to rev-vdW-DF2, so their agreement shows little, and RPBE has no dispersion, so it binds large fragments too weakly. A star marks what is adsorbed. Each fragment is alone in its cell on a clean face, where a film that grows is crowded and rough. Energies are electronic, with no zero-point energy unless they say so. The slab is Al48Cu24, with its lowest 30 atoms held, in a cell of 1.41 nm² by 22.5 Å, with a dipole correction. Its k-mesh is 2×2 shifted for structures and 3×3 shifted for energies, which are extrapolated from a Gaussian smearing of 0.2 eV. Each energy had a search for lower electronic states. rev-vdW-DF2's also tested for a magnet, and the other methods have spin only where it found one. Free molecules and solids were relaxed in rev-vdW-DF2 too, in cells and meshes of their own, and each method has one cutoff for them and the slab. Atoms count as bonded within 1.22 times the sum of their covalent radii plus 0.1 Å, and hollows of different stacking aren't told apart. Wavenumbers are with the slab held still, so by the reduced mass the stretch of a bond to one of its atoms is too low, by up to about half where that atom is much the lighter.", "search": "The learned potential PET-MAD relaxed 32 starts, which were made by docking it at random sites. It then tried 16 changes to the lowest. Another learned potential relaxed 48 more starts. DFT relaxed 5 of the proposed structures.", "known_errors": ["Against 9 binding energies of H, O and small molecules on Ru, Rh and Ir, derived from measurements, the mean absolute error was 0.33 eV (29% of the mean size) in rev-vdW-DF2, 0.49 (43%) in r²SCAN+rVV10, 0.33 (29%) in optB88-vdW and 0.29 (25%) in RPBE. In rev-vdW-DF2, all of them were too strong. RPBE's error is mostly that of NH₃ and two alkanes, which it binds too weakly or not at all. In rev-vdW-DF2, 7 differences between them of over 0.2 eV (0.61 on average) were 25% off, and 100% had the right sign. So rev-vdW-DF2 missed our pass mark (0.2 eV and 25%, with differences under 50% off and 85% right in sign). Trends between faces are barely tested. No measured case had a halogen, a precursor or a large ligand, or was on Mo or a compound.", "A random 75 early fragments were searched again, about three times as hard and from another seed. In rev-vdW-DF2 that found a state over 0.1 eV lower (3% of a mean formation energy) in 6 of them, by at most 0.8 eV. The larger ones among them had had about 50 to 65 starts on PET-MAD, where later ones have 112."], "formation_energy_eV": {"reaction": "PH3(g) → PH* + H2(g)", "rev-vdW-DF2": -0.75, "r²SCAN+rVV10": -0.86, "optB88-vdW": -0.75, "RPBE": -0.39, "range": "0.47 eV, 68% of their mean size (0.11 eV without RPBE)", "signs": "agree"}, "in_rev-vdW-DF2": {"bonded": "P to 2 Al and 1 Cu", "bonds_to_the_slab_Å": {"P1–Al(s)": [2.33, 2.45], "P1–Cu(s)": [2.37]}, "own_bonds_Å": {"P1–H2": 1.43}, "bader_charge_e": -1.06, "bader_charges_e": {"P1": -0.65, "H2": -0.41}, "work_function_eV": {"clean": 4.6, "with_it": 4.55}, "d_band_centre_of_the_bonded_atoms_when_clean_eV": -3.3, "largest_move_of_a_slab_atom_Å": 0.2, "wavenumbers_cm-1": "138 195 246 395 536 2273", "poses_and_their_eV_above_it_on_the_structures_mesh": [["P to 2 Al and 1 Cu", 0.0], ["P to 2 Al and 1 Cu", 0.04], ["P to 3 Al and 1 Cu", 0.06], ["P to 2 Al and 1 Cu", 0.15]], "structure_Å": "P1 0.00 0.00 1.32; H2 -0.17 -0.75 2.52; Al(s) 1.64 -0.03 -0.50; Cu(s) -0.36 -1.72 -0.26; Al(s) -1.84 0.51 -0.03"}, "run_times": ["a search for a fragment's poses with the learned potential PET-MAD (74 atoms): 95 s on 16 vCPUs (Intel Xeon).", "relaxations with a learned potential, and not DFT (74 atoms): 7 s on one shared H100.", "rev-vdW-DF2 relaxation of a slab, 6 runs (72 to 74 atoms): 44 to 205 s each on 16 vCPUs (AMD EPYC, Intel Xeon).", "rev-vdW-DF2 single point on a slab, with a search for lower electronic states, 4 runs (72 to 74 atoms): 18 to 600 s each on 16 vCPUs (AMD EPYC, Intel Xeon).", "r²SCAN+rVV10 single point on a slab, with a search for lower electronic states, 2 runs (72 to 74 atoms): 152 to 208 s each on 16 vCPUs (Intel Xeon).", "optB88-vdW single point on a slab, with a search for lower electronic states, 2 runs (72 to 74 atoms): 28 to 81 s each on 16 vCPUs (AMD EPYC, Intel Xeon).", "RPBE single point on a slab, with a search for lower electronic states, 2 runs (72 to 74 atoms): 21 to 94 s each on 16 vCPUs (AMD EPYC, Intel Xeon).", "rev-vdW-DF2 force constants of an adsorbate by finite differences in the DFT code (74 atoms): 330 s on 16 vCPUs (Intel Xeon)."]}